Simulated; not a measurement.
{"formula": "Li2CeSnCl8", "space_group": "P-1", "property": "Bader charges", "method": {"name": "r²SCAN+rVV10, with Bader's analysis of the density", "program": "our DFT code", "known_error": "In our tests on over 100 crystals, our DFT code's and VASP's mean charges of an element differed by 0.01 e in the median, and by about 0.3 e at most, in perchlorates, where our DFT code's match a calculation with all the electrons."}, "notes": ["Sites are numbered by element in the order of the structure's list, and are given only where an element's atoms differ by 0.05 e or more.", "A Bader charge is not an oxidation state: in a salt it's usually smaller, and in an alloy it also counts how the atoms share the space.", "Our own script averages the atoms' charges, and gives any maximum of the density on a bond between two like atoms of a non-metal or metalloid to those atoms.", "The values leave out spin–orbit coupling."], "caution": "The crystal's structure or ground state is in some doubt; see the notes after the results.", "values": {"mean_charges_e": {"Li": 0.9, "Ce": 2.2, "Sn": 1.41, "Cl": -0.68}, "charges_of_unlike_sites_e": {"Cl1": -0.6, "Cl2": -0.68, "Cl3": -0.64, "Cl4": -0.78}, "mean_basin_volumes_Å3": {"Li": 3.7, "Ce": 17.9, "Sn": 21.5, "Cl": 33.9}}, "structure": {"cell": {"a": 6.295, "b": 6.461, "c": 8.416, "alpha": 107.67, "beta": 90.14, "gamma": 101.54}, "sites": [["Li", "2i", 0.4539, 0.6454, 0.6739], ["Ce", "1a", 0, 0, 0], ["Sn", "1b", 0, 0, 0.5], ["Cl", "2i", 0.1134, 0.7684, 0.1829], ["Cl", "2i", 0.0996, 0.7425, 0.702], ["Cl", "2i", 0.3869, 0.2511, 0.0518], ["Cl", "2i", 0.4108, 0.2608, 0.5594]], "relaxed_in": "r²SCAN+rVV10", "starting_structure": "a calculated one from the Alexandria database"}, "ground_state": {"method": "r²SCAN+rVV10", "program": "our DFT code", "energy_above_hull_meV_per_atom": 128, "magnetic_order": "none"}, "notes_on_the_results": {"notes": ["The remaining notes are on the crystal's structure and ground state.", "In r²SCAN+rVV10, a gap as narrow as this crystal's is often half the real one, or less."]}, "run_times": {"this_property": ["Our DFT code, r²SCAN+rVV10 single point with Bader charges (12 atoms, 140 k-points): 36 s on 16 vCPUs (Intel Xeon)."]}}